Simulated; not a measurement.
{"series": "An insertion into one of a surface atom's bonds (the etchant: CF₂; the atom's end groups: H; the atom's bonds to the solid: 3; the kind of bond: one to the solid)", "what_changes": "the surface and its site, and where an atom has unlike bonds the one that breaks", "about": "These values are gathered from the members' own records, and the series may have further members that aren't given here. A pair of members is compared in the methods that have both. The methods disagree on it if two put it in opposite orders, each by more than any stated margin, and it's otherwise too close to tell if one is within that margin. Signs are counted likewise. A percentage is null where the mean size is within the margin. Agreement between methods doesn't show that they're right.", "quantities": [{"quantity": "the barrier from the lowest earlier minimum on the surface to the saddle, in eV", "methods_and_checks": ["Plane-wave PAW DFT on slabs in the DFT code, with no zero-point terms. A learned potential proposed the structures, r²SCAN+rVV10 converged them, and any other method is a single point on those. Where 17 saddles from the same search were set against experiments, mostly for small molecules on silicon and metals, r²SCAN+rVV10's energy from the gas was off by 0.38 eV on average (70% of their mean size), and too low in 16. Against seven measured activation energies of eliminations from silanes, halodisilanes and germanes in the gas, r²SCAN+rVV10 with zero-point terms was off by 0.18 eV on average (8%), and missed our mark on the changes between like reactions (0.28 eV off, or about 100% of their mean size). On those molecules ωB97M-V (7%) and CCSD(T) (5%) met our marks. RPBE has no dispersion term, so can put a state that dispersion binds, as it does a large adsorbed molecule, far too high. The methods' agreement is therefore also counted without it. A value “on a cluster” is a hybrid's on the slab, corrected to the named method on a cluster that is cut from it, and so isn't independent of that hybrid's."], "members": [{"member": "Si(100)-(2×1), with one H on each dimer atom; site 1; (*Si)₂(*SiH)SiH; bond to *Si (a back bond)", "note": "Its own record lists a doubt.", "r²SCAN+rVV10": 0.16, "CCSD(T) on a cluster": 0.69, "HSE06-D3(BJ)": 0.37, "rev-vdW-DF2": 0.16, "RPBE": 0.46, "ωB97M-V": 0.69}, {"member": "Si(100)-(2×1), with one H on each dimer atom; site 1; (*Si)₂(*SiH)SiH; bond to *SiH (a dimer bond)", "note": "Its own record lists a doubt.", "r²SCAN+rVV10": 0.4, "CCSD(T) on a cluster": 0.84, "HSE06-D3(BJ)": 0.58, "rev-vdW-DF2": 0.38, "RPBE": 0.57, "ωB97M-V on a cluster": 0.85}, {"member": "Si(111), with one H on each top Si atom; site 1; (*Si)₃SiH; bond to *Si (a back bond)", "r²SCAN+rVV10": 0.44, "CCSD(T) on a cluster": 1.01, "HSE06-D3(BJ)": 0.65, "rev-vdW-DF2": 0.43, "RPBE": 0.8, "ωB97M-V": 0.95}], "agreement": {"margin": 0.03, "all methods but CCSD(T) on a cluster and RPBE and ωB97M-V on a cluster": {"on_each_member's_sign": {"agree": 3, "disagree": 0}, "on_each_pair's_order": {"agree": 3, "disagree": 0}}, "all methods": {"on_each_member's_sign": {"agree": 3, "disagree": 0}, "on_each_pair's_order": {"agree": 3, "disagree": 0}}, "HSE06-D3(BJ) against r²SCAN+rVV10": {"on_each_member's_sign": {"agree": 3, "disagree": 0}, "on_each_pair's_order": {"agree": 3, "disagree": 0}, "mean_difference": 0.2, "mean_absolute_difference_as_percent_of_the_mean_size": 60.0, "mean_absolute_difference_in_changes_between_members_as_percent_of_their_mean_size": 10.7}, "rev-vdW-DF2 against r²SCAN+rVV10": {"on_each_member's_sign": {"agree": 3, "disagree": 0}, "on_each_pair's_order": {"agree": 3, "disagree": 0}, "mean_difference": -0.01, "mean_absolute_difference_as_percent_of_the_mean_size": 3.0, "mean_absolute_difference_in_changes_between_members_as_percent_of_their_mean_size": 7.1}, "ωB97M-V against r²SCAN+rVV10": {"on_each_member's_sign": {"agree": 2, "disagree": 0}, "on_each_pair's_order": {"agree": 1, "disagree": 0}, "mean_difference": 0.52, "mean_absolute_difference_as_percent_of_the_mean_size": 173.3, "mean_absolute_difference_in_changes_between_members_as_percent_of_their_mean_size": 7.1}, "CCSD(T) on a cluster against r²SCAN+rVV10": {"on_each_member's_sign": {"agree": 3, "disagree": 0}, "on_each_pair's_order": {"agree": 3, "disagree": 0}, "mean_difference": 0.513, "mean_absolute_difference_as_percent_of_the_mean_size": 154.0, "mean_absolute_difference_in_changes_between_members_as_percent_of_their_mean_size": 46.4}, "RPBE against r²SCAN+rVV10": {"on_each_member's_sign": {"agree": 3, "disagree": 0}, "on_each_pair's_order": {"agree": 3, "disagree": 0}, "mean_difference": 0.277, "mean_absolute_difference_as_percent_of_the_mean_size": 83.0, "mean_absolute_difference_in_changes_between_members_as_percent_of_their_mean_size": 67.9}}}, {"quantity": "the largest rise on the whole way from the reactants to the products, any desorption included, in eV", "methods_and_checks": ["Plane-wave PAW DFT on slabs in the DFT code, with no zero-point terms. A learned potential proposed the structures, r²SCAN+rVV10 converged them, and any other method is a single point on those. Where 17 saddles from the same search were set against experiments, mostly for small molecules on silicon and metals, r²SCAN+rVV10's energy from the gas was off by 0.38 eV on average (70% of their mean size), and too low in 16. Against seven measured activation energies of eliminations from silanes, halodisilanes and germanes in the gas, r²SCAN+rVV10 with zero-point terms was off by 0.18 eV on average (8%), and missed our mark on the changes between like reactions (0.28 eV off, or about 100% of their mean size). On those molecules ωB97M-V (7%) and CCSD(T) (5%) met our marks. RPBE has no dispersion term, so can put a state that dispersion binds, as it does a large adsorbed molecule, far too high. The methods' agreement is therefore also counted without it. A value “on a cluster” is a hybrid's on the slab, corrected to the named method on a cluster that is cut from it, and so isn't independent of that hybrid's."], "members": [{"member": "Si(100)-(2×1), with one H on each dimer atom; site 1; (*Si)₂(*SiH)SiH; bond to *Si (a back bond)", "note": "Its own record lists a doubt.", "r²SCAN+rVV10": 0.16, "CCSD(T) on a cluster": 0.69, "HSE06-D3(BJ)": 0.37, "rev-vdW-DF2": 0.16, "RPBE": 0.65, "ωB97M-V": 0.69}, {"member": "Si(100)-(2×1), with one H on each dimer atom; site 1; (*Si)₂(*SiH)SiH; bond to *SiH (a dimer bond)", "note": "Its own record lists a doubt.", "r²SCAN+rVV10": 0.4, "CCSD(T) on a cluster": 0.84, "HSE06-D3(BJ)": 0.58, "rev-vdW-DF2": 0.38, "RPBE": 0.71, "ωB97M-V on a cluster": 0.85}, {"member": "Si(111), with one H on each top Si atom; site 1; (*Si)₃SiH; bond to *Si (a back bond)", "r²SCAN+rVV10": 0.44, "CCSD(T) on a cluster": 1.01, "HSE06-D3(BJ)": 0.65, "rev-vdW-DF2": 0.43, "RPBE": 0.91, "ωB97M-V": 0.95}], "agreement": {"margin": 0.03, "all methods but CCSD(T) on a cluster and RPBE and ωB97M-V on a cluster": {"on_each_member's_sign": {"agree": 3, "disagree": 0}, "on_each_pair's_order": {"agree": 3, "disagree": 0}}, "all methods": {"on_each_member's_sign": {"agree": 3, "disagree": 0}, "on_each_pair's_order": {"agree": 3, "disagree": 0}}, "HSE06-D3(BJ) against r²SCAN+rVV10": {"on_each_member's_sign": {"agree": 3, "disagree": 0}, "on_each_pair's_order": {"agree": 3, "disagree": 0}, "mean_difference": 0.2, "mean_absolute_difference_as_percent_of_the_mean_size": 60.0, "mean_absolute_difference_in_changes_between_members_as_percent_of_their_mean_size": 10.7}, "rev-vdW-DF2 against r²SCAN+rVV10": {"on_each_member's_sign": {"agree": 3, "disagree": 0}, "on_each_pair's_order": {"agree": 3, "disagree": 0}, "mean_difference": -0.01, "mean_absolute_difference_as_percent_of_the_mean_size": 3.0, "mean_absolute_difference_in_changes_between_members_as_percent_of_their_mean_size": 7.1}, "ωB97M-V against r²SCAN+rVV10": {"on_each_member's_sign": {"agree": 2, "disagree": 0}, "on_each_pair's_order": {"agree": 1, "disagree": 0}, "mean_difference": 0.52, "mean_absolute_difference_as_percent_of_the_mean_size": 173.3, "mean_absolute_difference_in_changes_between_members_as_percent_of_their_mean_size": 7.1}, "CCSD(T) on a cluster against r²SCAN+rVV10": {"on_each_member's_sign": {"agree": 3, "disagree": 0}, "on_each_pair's_order": {"agree": 3, "disagree": 0}, "mean_difference": 0.513, "mean_absolute_difference_as_percent_of_the_mean_size": 154.0, "mean_absolute_difference_in_changes_between_members_as_percent_of_their_mean_size": 46.4}, "RPBE against r²SCAN+rVV10": {"on_each_member's_sign": {"agree": 3, "disagree": 0}, "on_each_pair's_order": {"agree": 3, "disagree": 0}, "mean_difference": 0.423, "mean_absolute_difference_as_percent_of_the_mean_size": 127.0, "mean_absolute_difference_in_changes_between_members_as_percent_of_their_mean_size": 64.3}}}, {"quantity": "the saddle's energy from the gas, in eV", "methods_and_checks": ["Plane-wave PAW DFT on slabs in the DFT code, with no zero-point terms. A learned potential proposed the structures, r²SCAN+rVV10 converged them, and any other method is a single point on those. Where 17 saddles from the same search were set against experiments, mostly for small molecules on silicon and metals, r²SCAN+rVV10's energy from the gas was off by 0.38 eV on average (70% of their mean size), and too low in 16. Against seven measured activation energies of eliminations from silanes, halodisilanes and germanes in the gas, r²SCAN+rVV10 with zero-point terms was off by 0.18 eV on average (8%), and missed our mark on the changes between like reactions (0.28 eV off, or about 100% of their mean size). On those molecules ωB97M-V (7%) and CCSD(T) (5%) met our marks. RPBE has no dispersion term, so can put a state that dispersion binds, as it does a large adsorbed molecule, far too high. The methods' agreement is therefore also counted without it. A value “on a cluster” is a hybrid's on the slab, corrected to the named method on a cluster that is cut from it, and so isn't independent of that hybrid's."], "members": [{"member": "Si(100)-(2×1), with one H on each dimer atom; site 1; (*Si)₂(*SiH)SiH; bond to *Si (a back bond)", "note": "Its own record lists a doubt.", "r²SCAN+rVV10": -0.03, "CCSD(T) on a cluster": 0.49, "HSE06-D3(BJ)": 0.19, "rev-vdW-DF2": 0.0, "RPBE": 0.65, "ωB97M-V": 0.47}, {"member": "Si(100)-(2×1), with one H on each dimer atom; site 1; (*Si)₂(*SiH)SiH; bond to *SiH (a dimer bond)", "note": "Its own record lists a doubt.", "r²SCAN+rVV10": 0.22, "CCSD(T) on a cluster": 0.71, "HSE06-D3(BJ)": 0.42, "rev-vdW-DF2": 0.24, "RPBE": 0.71, "ωB97M-V on a cluster": 0.69}, {"member": "Si(111), with one H on each top Si atom; site 1; (*Si)₃SiH; bond to *Si (a back bond)", "r²SCAN+rVV10": 0.32, "CCSD(T) on a cluster": 0.89, "HSE06-D3(BJ)": 0.54, "rev-vdW-DF2": 0.32, "RPBE": 0.91, "ωB97M-V": 0.82}], "agreement": {"margin": 0.03, "all methods but CCSD(T) on a cluster and RPBE and ωB97M-V on a cluster": {"on_each_member's_sign": {"agree": 2, "disagree": 0, "too_close_to_tell": 1}, "on_each_pair's_order": {"agree": 3, "disagree": 0}}, "all methods": {"on_each_member's_sign": {"agree": 2, "disagree": 0, "too_close_to_tell": 1}, "on_each_pair's_order": {"agree": 3, "disagree": 0}}, "HSE06-D3(BJ) against r²SCAN+rVV10": {"on_each_member's_sign": {"agree": 2, "disagree": 0, "too_close_to_tell": 1}, "on_each_pair's_order": {"agree": 3, "disagree": 0}, "mean_difference": 0.213, "mean_absolute_difference_as_percent_of_the_mean_size": 112.3, "mean_absolute_difference_in_changes_between_members_as_percent_of_their_mean_size": 5.7}, "rev-vdW-DF2 against r²SCAN+rVV10": {"on_each_member's_sign": {"agree": 2, "disagree": 0, "too_close_to_tell": 1}, "on_each_pair's_order": {"agree": 3, "disagree": 0}, "mean_difference": 0.0167, "mean_absolute_difference_as_percent_of_the_mean_size": 8.8, "mean_absolute_difference_in_changes_between_members_as_percent_of_their_mean_size": 8.6}, "ωB97M-V against r²SCAN+rVV10": {"on_each_member's_sign": {"agree": 1, "disagree": 0, "too_close_to_tell": 1}, "on_each_pair's_order": {"agree": 1, "disagree": 0}, "mean_difference": 0.5, "mean_absolute_difference_as_percent_of_the_mean_size": 285.7, "mean_absolute_difference_in_changes_between_members_as_percent_of_their_mean_size": 0.0}, "CCSD(T) on a cluster against r²SCAN+rVV10": {"on_each_member's_sign": {"agree": 2, "disagree": 0, "too_close_to_tell": 1}, "on_each_pair's_order": {"agree": 3, "disagree": 0}, "mean_difference": 0.527, "mean_absolute_difference_as_percent_of_the_mean_size": 277.2, "mean_absolute_difference_in_changes_between_members_as_percent_of_their_mean_size": 22.9}, "RPBE against r²SCAN+rVV10": {"on_each_member's_sign": {"agree": 2, "disagree": 0, "too_close_to_tell": 1}, "on_each_pair's_order": {"agree": 3, "disagree": 0}, "mean_difference": 0.587, "mean_absolute_difference_as_percent_of_the_mean_size": 308.8, "mean_absolute_difference_in_changes_between_members_as_percent_of_their_mean_size": 54.3}}}, {"quantity": "the adsorption energy, in eV", "methods_and_checks": ["Plane-wave PAW DFT on slabs in the DFT code, with no zero-point terms. A learned potential proposed the structures, r²SCAN+rVV10 converged them, and any other method is a single point on those. Where 17 saddles from the same search were set against experiments, mostly for small molecules on silicon and metals, r²SCAN+rVV10's energy from the gas was off by 0.38 eV on average (70% of their mean size), and too low in 16. Against seven measured activation energies of eliminations from silanes, halodisilanes and germanes in the gas, r²SCAN+rVV10 with zero-point terms was off by 0.18 eV on average (8%), and missed our mark on the changes between like reactions (0.28 eV off, or about 100% of their mean size). On those molecules ωB97M-V (7%) and CCSD(T) (5%) met our marks. RPBE has no dispersion term, so can put a state that dispersion binds, as it does a large adsorbed molecule, far too high. The methods' agreement is therefore also counted without it. A value “on a cluster” is a hybrid's on the slab, corrected to the named method on a cluster that is cut from it, and so isn't independent of that hybrid's."], "members": [{"member": "Si(100)-(2×1), with one H on each dimer atom; site 1; (*Si)₂(*SiH)SiH; bond to *Si (a back bond)", "note": "Its own record lists a doubt.", "r²SCAN+rVV10": -0.2, "CCSD(T) on a cluster": -0.2, "HSE06-D3(BJ)": -0.18, "rev-vdW-DF2": -0.16, "RPBE": 0.19, "ωB97M-V": -0.22}, {"member": "Si(100)-(2×1), with one H on each dimer atom; site 1; (*Si)₂(*SiH)SiH; bond to *SiH (a dimer bond)", "note": "Its own record lists a doubt.", "r²SCAN+rVV10": -0.18, "HSE06-D3(BJ)": -0.15, "rev-vdW-DF2": -0.15, "RPBE": 0.14, "ωB97M-V on a cluster": -0.15}, {"member": "Si(111), with one H on each top Si atom; site 1; (*Si)₃SiH; bond to *Si (a back bond)", "r²SCAN+rVV10": -0.12, "CCSD(T) on a cluster": -0.11, "HSE06-D3(BJ)": -0.12, "rev-vdW-DF2": -0.11, "RPBE": 0.11, "ωB97M-V": -0.12}]}, {"quantity": "the reaction energy, in eV", "methods_and_checks": ["Plane-wave PAW DFT on slabs in the DFT code, with no zero-point terms. A learned potential proposed the structures, r²SCAN+rVV10 converged them, and any other method is a single point on those. Where 17 saddles from the same search were set against experiments, mostly for small molecules on silicon and metals, r²SCAN+rVV10's energy from the gas was off by 0.38 eV on average (70% of their mean size), and too low in 16. Against seven measured activation energies of eliminations from silanes, halodisilanes and germanes in the gas, r²SCAN+rVV10 with zero-point terms was off by 0.18 eV on average (8%), and missed our mark on the changes between like reactions (0.28 eV off, or about 100% of their mean size). On those molecules ωB97M-V (7%) and CCSD(T) (5%) met our marks. RPBE has no dispersion term, so can put a state that dispersion binds, as it does a large adsorbed molecule, far too high. The methods' agreement is therefore also counted without it. A value “on a cluster” is a hybrid's on the slab, corrected to the named method on a cluster that is cut from it, and so isn't independent of that hybrid's."], "members": [{"member": "Si(100)-(2×1), with one H on each dimer atom; site 1; (*Si)₂(*SiH)SiH; bond to *Si (a back bond)", "note": "Its own record lists a doubt.", "r²SCAN+rVV10": -1.79, "CCSD(T) on a cluster": -1.57, "HSE06-D3(BJ)": -1.68, "rev-vdW-DF2": -1.67, "RPBE": -0.94, "ωB97M-V": -1.68}, {"member": "Si(100)-(2×1), with one H on each dimer atom; site 1; (*Si)₂(*SiH)SiH; bond to *SiH (a dimer bond)", "note": "Its own record lists a doubt.", "r²SCAN+rVV10": -2.52, "CCSD(T) on a cluster": -2.27, "HSE06-D3(BJ)": -2.41, "rev-vdW-DF2": -2.41, "RPBE": -1.76, "ωB97M-V on a cluster": -2.35}, {"member": "Si(111), with one H on each top Si atom; site 1; (*Si)₃SiH; bond to *Si (a back bond)", "r²SCAN+rVV10": -1.23, "CCSD(T) on a cluster": -0.99, "HSE06-D3(BJ)": -1.12, "rev-vdW-DF2": -1.13, "RPBE": -0.35, "ωB97M-V": -1.14}], "agreement": {"margin": 0.03, "all methods but CCSD(T) on a cluster and RPBE and ωB97M-V on a cluster": {"on_each_member's_sign": {"agree": 3, "disagree": 0}, "on_each_pair's_order": {"agree": 3, "disagree": 0}}, "all methods": {"on_each_member's_sign": {"agree": 3, "disagree": 0}, "on_each_pair's_order": {"agree": 3, "disagree": 0}}, "HSE06-D3(BJ) against r²SCAN+rVV10": {"on_each_member's_sign": {"agree": 3, "disagree": 0}, "on_each_pair's_order": {"agree": 3, "disagree": 0}, "mean_difference": 0.11, "mean_absolute_difference_as_percent_of_the_mean_size": 6.0, "mean_absolute_difference_in_changes_between_members_as_percent_of_their_mean_size": 0.0}, "rev-vdW-DF2 against r²SCAN+rVV10": {"on_each_member's_sign": {"agree": 3, "disagree": 0}, "on_each_pair's_order": {"agree": 3, "disagree": 0}, "mean_difference": 0.11, "mean_absolute_difference_as_percent_of_the_mean_size": 6.0, "mean_absolute_difference_in_changes_between_members_as_percent_of_their_mean_size": 1.6}, "ωB97M-V against r²SCAN+rVV10": {"on_each_member's_sign": {"agree": 2, "disagree": 0}, "on_each_pair's_order": {"agree": 1, "disagree": 0}, "mean_difference": 0.1, "mean_absolute_difference_as_percent_of_the_mean_size": 6.6, "mean_absolute_difference_in_changes_between_members_as_percent_of_their_mean_size": 3.6}, "CCSD(T) on a cluster against r²SCAN+rVV10": {"on_each_member's_sign": {"agree": 3, "disagree": 0}, "on_each_pair's_order": {"agree": 3, "disagree": 0}, "mean_difference": 0.237, "mean_absolute_difference_as_percent_of_the_mean_size": 12.8, "mean_absolute_difference_in_changes_between_members_as_percent_of_their_mean_size": 2.3}, "RPBE against r²SCAN+rVV10": {"on_each_member's_sign": {"agree": 3, "disagree": 0}, "on_each_pair's_order": {"agree": 3, "disagree": 0}, "mean_difference": 0.83, "mean_absolute_difference_as_percent_of_the_mean_size": 44.9, "mean_absolute_difference_in_changes_between_members_as_percent_of_their_mean_size": 9.3}}}]}